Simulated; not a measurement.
{"series": "Guests making the same hops into vacancies of amorphous Ta₄N, in which only the guest changes", "guest": "Hf", "host": "amorphous Ta₄N", "what": "One Hf atom on a site of Ta, hopping into a vacancy of that site's element beside it. A real glass needn't diffuse by vacancies, which can close up, above all when it's warm.", "method": "Plane-wave PAW DFT in our DFT code, in neutral cells at the host's own lattice, with a Gaussian smearing of 0.1 eV and no vibrational terms. r²SCAN relaxed the atoms to about 0.025 eV/Å, and ran climbing-image elastic bands to 0.06, at the one k-point (¼, ¼, ¼) and without the program's default test that a top has only one unstable direction. Its energies are single points with a search for lower electronic states, on a shifted 2×2×2 mesh, with a smooth cutoff centred on 510 eV, and are extrapolated to no smearing. PBEsol and RPBE have the same structures, scaled to the host's volume in that functional, with no relaxation or search of their own, so a very low barrier can come out negative. They start from r²SCAN's state, or for a foreign guest from V to Ni afresh, with a moment on it.", "search": "The learned potential PET-MAD-S 1.6 tried 24 random vacancies, each with up to three of its nearest like atoms. 21 stayed open at both ends of a hop with a barrier, and each took its easiest such hop. r²SCAN ran 12 of them for the host's own atom, and these are among those that it confirmed. So they aren't a fair sample of all its sites, and probably favour that atom over a guest. A guest starts from that atom's band. The potential also relaxed three bowed paths for it, and r²SCAN ran the lowest that went another way, if that was about as low. Other neighbours' hops, and the vacancy's way back round the guest, weren't tried.", "definitions": "The substitution energy is that of exchanging a host atom for the guest, with both elements as reservoirs. It and the binding count from any lower state to which the host relaxed once its atom was put back (host_settled_by_eV). A vacancy's formation energy is against its own element too. The binding is positive where the guest makes the vacancy cheaper to form. The barrier is the path's top over its start. The activation over the host's own atom is the guest's barrier, less that atom's on the same hop and less the binding. An element's reference is its crystal, relaxed in each functional: hexagonal close-packed Hf; body-centred cubic Ta. A rate is (kT/h) exp(−barrier/kT), with that prefactor assumed, for a guest that is already at the start. It ignores the hop back, and so is no rate of diffusion. Neighbours lie within 0.45 Å of the sum of the two covalent radii. Charges and volumes are Bader's, and are null where the program warned of unstable basins at or beside the guest, and for Be, whose charges proved erratic. Moments are Hirshfeld's, and in a host that is otherwise no magnet a small one on the cell alone may be an artefact. atoms_near lists those within 3.6 Å of the guest, by their x, y and z from it in Å. band is at the one k-point, and gives each image's distance of the guest from its start in Å, and its energy in eV. Of the other bands, an unfinished one was usually stopped as too high, so its top is no saddle, and one to no well ends under 0.05 eV below its top. band's_warnings are the program's own codes. estimated_change_at_a_relaxed_volume_eV comes from the pressures and the bulk modulus, and isn't included in any value.", "lab_check": "This sort of host hasn't been checked. In metallic glasses, changes between guests in the main method's mean activation over the host's own atom missed those in measured activation energies of diffusion by 105% of their size.", "known_errors": "Sites differ, and one guest's barriers in one host scatter by a median 60% of their mean. A missed path leaves a barrier too high. Twice as many bowed paths from another seed moved 48 barriers by a mean of 0.000 eV (0.0% of their mean size). Going from the one k-point to the mesh moved 1309 barriers of voids and vacancies by a mean of 0.05 eV (5% of their mean size), and a 3×3×3 mesh then moved 16 voids' barriers by a mean of 0.02 eV (1% of their mean size). VASP's r²SCAN, on the same structures, differed from 23 barriers by a mean of 0.005 eV (0.5% of their mean size). The test of a top's order left 13 voids' barriers unchanged, 12 of them in metallic glasses. Three more, in trial cells of nitrides, gave no comparison, as the repeat found a lower start. No larger cell was tried.", "the_host": {"cells": "3 periodic cells with no surface, chosen from four or five for a low energy and no strong Bragg peak, though so small a cell can be partly ordered or demixed. Learned potentials quenched them from the melt (NEP89, under 1 GPa, at about 200 K/ps; PET-MAD-S 1.6 at about 300 K/ps), with springs to keep hot anions from pairing. The learned PET-MAD-S 1.6 annealed each briefly and kept whichever of 650 or more local disturbances, swaps of unlike atoms among them, lowered it, and r²SCAN relaxed it to about zero stress. Such a glass can still settle further, and a deposited film can be more porous, less pure or crystalline.", "atoms_in_a_cell": {"N": 20, "Ta": 80}, "in_r²SCAN_without_spin": {"density_g_cm3": 15.5, "one_cell's_rough_bulk_modulus_GPa": 220, "states_at_the_Fermi_level_per_eV_and_atom": 0.56, "mean_Bader_charges_e": {"N": -1.79, "Ta": 0.45}}}, "over_the_hops": {"on_Ta_sites": {"substitution_energy_eV": {"count": 4, "mean": {"r²SCAN": -0.04, "PBEsol": -0.07, "RPBE": -0.01}, "r²SCAN's_range": [-0.27, 0.46], "r²SCAN's_standard_error": 0.17, "methods'_agreement_beyond_0.05_eV": {"on_each_member's_sign": {"agree": 4, "disagree": 0}, "on_each_pair's_order": {"agree": 5, "disagree": 0, "too_close_to_tell": 1}}}, "activation_over_the_host's_own_atom_eV": {"count": 3, "mean": {"r²SCAN": -0.78, "PBEsol": -0.72, "RPBE": -0.73}, "r²SCAN's_range": [-0.95, -0.58], "r²SCAN's_standard_error": 0.11, "methods'_agreement_beyond_0.05_eV": {"on_each_member's_sign": {"agree": 3, "disagree": 0}, "on_each_pair's_order": {"agree": 3, "disagree": 0}}}}}, "hops": [{"hop": 1, "cell": 1, "between_sites_of": "Ta", "substitution_energy_eV": {"r²SCAN": -0.27, "PBEsol": -0.3, "RPBE": -0.25}, "activation_over_the_host's_own_atom_eV": {"r²SCAN": -0.95, "PBEsol": -0.85, "RPBE": -0.86}, "barrier_of_the_host's_own_atom_eV": {"r²SCAN": 1.56, "PBEsol": 1.47, "RPBE": 1.51}, "vacancy's_formation_energy_with_no_guest_eV": {"r²SCAN": 3.41, "PBEsol": 3.53, "RPBE": 2.99}, "in_r²SCAN": {"with_no_vacancy": {"distance_from_the_site_Å": 0.1, "neighbours": {"N": {"count": 2, "shortest_Å": 2.22, "mean_Å": 2.29}, "Ta": {"count": 13, "shortest_Å": 2.87, "mean_Å": 3.13}}, "charge_e": 1.22, "volume_Å³": 14.7, "moment_μB": 0.0}, "at_the_start": {"neighbours": {"N": {"count": 2, "shortest_Å": 2.13, "mean_Å": 2.2}, "Ta": {"count": 12, "shortest_Å": 2.9, "mean_Å": 3.17}}, "charge_e": 1.48, "volume_Å³": 14.8, "moment_μB": 0.0, "atoms_near": "N -1.84 0.96 -0.50; N -0.27 -0.85 -2.09; Ta 1.40 2.42 0.79; Ta 2.00 -2.12 0.52; Ta -2.34 -0.68 -1.81; Ta 2.90 0.66 -0.73; Ta -2.86 0.22 1.23; Ta -0.35 1.36 2.79; Ta -1.40 2.77 0.54; Ta 0.00 -1.74 2.69; Ta 1.75 -1.20 -2.49; Ta -0.35 -2.90 -1.55; N 1.97 0.95 -2.64; Ta -1.54 -2.95 0.90; Ta 2.62 0.12 2.29"}, "at_the_top": {"neighbours": {"N": {"count": 3, "shortest_Å": 2.09, "mean_Å": 2.2}, "Ta": {"count": 12, "shortest_Å": 2.83, "mean_Å": 3.37}}, "charge_e": 1.73, "volume_Å³": 14.6, "moment_μB": 0.0, "atoms_near": "N -2.03 0.41 0.26; N -0.49 -1.47 -1.43; N 1.64 0.33 -1.72; Ta 1.24 1.92 1.67; Ta 2.84 0.10 0.11; Ta 1.64 -1.87 -1.74; Ta -2.58 -1.26 -1.03; Ta -1.60 2.24 1.36; Ta 1.73 -2.57 1.30; Ta -0.54 -3.45 -0.77"}, "moving_most_across_the_top": "the guest", "at_the_end": {"neighbours": {"N": {"count": 3, "shortest_Å": 2.21, "mean_Å": 2.22}, "Ta": {"count": 13, "shortest_Å": 3.03, "mean_Å": 3.25}}, "charge_e": 1.68, "volume_Å³": 14.1, "moment_μB": 0.0}, "jump_Å": 2.36, "neighbours_left_behind": 7, "other_atoms_that_moved_over_1_Å": [], "band": [[0.0, 0.0], [0.5, 0.52], [1.0, 0.88], [1.4, 0.73], [1.8, 0.08], [2.2, -0.56], [2.4, -0.7]], "moved_with_spin": false, "rise_in_the_cell's_pressure_from_start_to_top_GPa": -0.07, "estimated_change_at_a_relaxed_volume_eV": {"barrier": 0.0}}}, {"hop": 2, "cell": 1, "between_sites_of": "Ta", "no_barrier": "From both sites the guest relaxed to within 1 Å of one place, so it makes no hop between them.", "substitution_energy_eV": {"r²SCAN": -0.17, "PBEsol": -0.2, "RPBE": -0.12}, "barrier_of_the_host's_own_atom_eV": {"r²SCAN": 0.37, "PBEsol": 0.37, "RPBE": 0.33}, "vacancy's_formation_energy_with_no_guest_eV": {"r²SCAN": 1.6, "PBEsol": 1.64, "RPBE": 1.47}, "in_r²SCAN": {"with_no_vacancy": {"distance_from_the_site_Å": 0.1, "neighbours": {"N": {"count": 2, "shortest_Å": 2.19, "mean_Å": 2.24}, "Ta": {"count": 12, "shortest_Å": 2.75, "mean_Å": 3.1}}, "charge_e": 1.12, "volume_Å³": 14.6, "moment_μB": 0.0}, "at_the_start": {"neighbours": {"N": {"count": 2, "shortest_Å": 2.24, "mean_Å": 2.28}, "Ta": {"count": 14, "shortest_Å": 2.93, "mean_Å": 3.29}}, "charge_e": 1.4, "volume_Å³": 15.7, "moment_μB": 0.0, "atoms_near": "N -2.17 0.20 -0.54; N 0.18 2.08 -1.02; Ta 2.48 -1.52 -0.32; Ta -2.45 -1.79 -0.06; Ta 2.18 1.57 -1.47; Ta 0.53 2.82 1.12; Ta 2.58 0.76 1.51; Ta -1.92 2.24 -0.90; Ta -0.33 -2.55 -1.75; Ta -1.76 -0.52 -2.61; Ta -0.55 -2.99 1.52; Ta 1.21 -0.81 -3.14; Ta 0.45 1.04 3.37"}}}, {"hop": 3, "cell": 2, "between_sites_of": "Ta", "substitution_energy_eV": {"r²SCAN": -0.17, "PBEsol": -0.18, "RPBE": -0.14}, "activation_over_the_host's_own_atom_eV": {"r²SCAN": -0.58, "PBEsol": -0.59, "RPBE": -0.57}, "barrier_of_the_host's_own_atom_eV": {"r²SCAN": 0.56, "PBEsol": 0.56, "RPBE": 0.53}, "vacancy's_formation_energy_with_no_guest_eV": {"PBEsol": 4.45, "RPBE": 4.03}, "in_r²SCAN": {"with_no_vacancy": {"distance_from_the_site_Å": 0.6, "neighbours": {"N": {"count": 2, "shortest_Å": 2.11, "mean_Å": 2.2}, "Ta": {"count": 12, "shortest_Å": 2.76, "mean_Å": 3.18}}, "charge_e": 1.26, "volume_Å³": 14.7, "moment_μB": 0.0}, "at_the_start": {"neighbours": {"N": {"count": 1, "shortest_Å": 2.18, "mean_Å": 2.18}, "Ta": {"count": 12, "shortest_Å": 2.87, "mean_Å": 3.24}}, "charge_e": 1.09, "volume_Å³": 17.0, "moment_μB": 0.0, "atoms_near": "N 1.86 0.30 1.10; Ta -1.89 0.67 -2.05; Ta 0.65 2.03 -1.96; Ta -0.07 -2.87 0.41; Ta 0.84 -0.54 2.76; Ta -2.05 -1.10 1.84; Ta 2.84 0.45 -0.78; N -0.25 2.85 1.17; Ta -1.22 1.51 2.42; Ta -1.63 3.10 -0.36; Ta -3.54 0.37 -0.10"}, "at_the_top": {"neighbours": {"N": {"count": 1, "shortest_Å": 2.3, "mean_Å": 2.3}, "Ta": {"count": 11, "shortest_Å": 2.71, "mean_Å": 3.24}}, "charge_e": 1.1, "volume_Å³": 17.3, "moment_μB": 0.0, "atoms_near": "N 1.70 0.69 1.39; Ta -0.23 -2.50 1.01; Ta -2.02 1.18 -1.58; N 0.94 -2.51 -1.20; Ta 2.78 0.90 -0.39; Ta 0.54 2.49 -1.49; Ta 0.73 -0.13 3.00; Ta -2.16 -0.66 2.31; Ta 2.65 -1.93 -0.21; Ta -2.71 -1.99 -0.32; Ta -1.23 1.96 2.75"}, "moving_most_across_the_top": "the guest", "at_the_end": {"neighbours": {"N": {"count": 2, "shortest_Å": 2.13, "mean_Å": 2.14}, "Ta": {"count": 12, "shortest_Å": 2.94, "mean_Å": 3.13}}, "charge_e": 1.34, "volume_Å³": 15.0, "moment_μB": 0.0}, "jump_Å": 2.63, "neighbours_left_behind": 8, "other_atoms_that_moved_over_1_Å": [], "band": [[0.0, 0.0], [0.3, 0.05], [0.6, 0.11], [1.1, 0.07], [1.7, -0.16], [2.3, -1.35], [2.6, -1.96], [2.6, -1.99]], "moved_with_spin": false, "rise_in_the_cell's_pressure_from_start_to_top_GPa": -0.14, "estimated_change_at_a_relaxed_volume_eV": {"barrier": 0.0}}}, {"hop": 4, "cell": 3, "between_sites_of": "Ta", "substitution_energy_eV": {"r²SCAN": 0.46, "PBEsol": 0.4, "RPBE": 0.48}, "activation_over_the_host's_own_atom_eV": {"r²SCAN": -0.8, "PBEsol": -0.72, "RPBE": -0.76}, "barrier_of_the_host's_own_atom_eV": {"r²SCAN": 0.63, "PBEsol": 0.56, "RPBE": 0.64}, "vacancy's_formation_energy_with_no_guest_eV": {"r²SCAN": 2.87, "PBEsol": 2.98, "RPBE": 2.57}, "in_r²SCAN": {"with_no_vacancy": {"distance_from_the_site_Å": 0.0, "neighbours": {"N": {"count": 2, "shortest_Å": 2.09, "mean_Å": 2.1}, "Ta": {"count": 10, "shortest_Å": 2.68, "mean_Å": 2.93}}, "charge_e": 0.83, "volume_Å³": 14.5, "moment_μB": 0.0}, "at_the_start": {"neighbours": {"N": {"count": 2, "shortest_Å": 2.08, "mean_Å": 2.1}, "Ta": {"count": 9, "shortest_Å": 2.67, "mean_Å": 2.96}}, "charge_e": 0.99, "volume_Å³": 16.1, "moment_μB": 0.0, "atoms_near": "N 1.62 0.91 -0.93; N -1.26 -1.38 0.99; Ta 1.10 2.31 0.77; Ta 1.27 -0.96 -2.14; Ta -1.07 0.28 2.55; Ta -1.40 -2.27 -1.08; Ta -1.62 0.53 -2.34; Ta -2.91 -0.10 0.20; Ta -1.68 2.68 -0.25; Ta 0.48 -2.91 1.48; Ta 0.74 2.28 -2.39"}, "at_the_top": {"neighbours": {"N": {"count": 2, "shortest_Å": 2.09, "mean_Å": 2.1}, "Ta": {"count": 9, "shortest_Å": 2.6, "mean_Å": 3.05}}, "charge_e": 1.11, "volume_Å³": 16.3, "moment_μB": 0.0, "atoms_near": "N 1.32 1.18 -1.10; N -1.51 -1.17 0.91; Ta 0.93 -0.70 -2.32; Ta 0.84 2.52 0.63; Ta -1.26 0.56 2.40; Ta -1.66 -2.06 -1.18; Ta 0.16 -2.76 1.42; Ta -1.88 0.81 -2.36; Ta -3.12 0.06 0.07; Ta -2.00 2.79 -0.05"}, "moving_most_across_the_top": "the guest", "at_the_end": {"neighbours": {"N": {"count": 2, "shortest_Å": 2.14, "mean_Å": 2.22}, "Ta": {"count": 12, "shortest_Å": 3.02, "mean_Å": 3.21}}, "charge_e": 1.4, "volume_Å³": 15.6, "moment_μB": 0.0}, "jump_Å": 2.54, "neighbours_left_behind": 6, "other_atoms_that_moved_over_1_Å": [], "band": [[0.0, 0.0], [0.4, 0.05], [0.8, -0.27], [1.2, -0.98], [1.6, -1.72], [2.0, -2.43], [2.3, -2.87], [2.5, -3.04]], "moved_with_spin": false, "rise_in_the_cell's_pressure_from_start_to_top_GPa": -0.42, "estimated_change_at_a_relaxed_volume_eV": {"barrier": -0.01}}}], "run_times": ["r²SCAN relaxations and elastic bands in our DFT code, for a hop into a vacancy, 7 runs (99 atoms): 20 to 48 s each on one H100.", "searches for lower electronic states, and single points in r²SCAN, PBEsol and RPBE, in our DFT code, 6 runs (99 to 100 atoms): 51 to 147 s each on one H200.", "a search for paths on the learned potential PET-MAD-S 1.6, 4 runs (99 atoms): 57 to 555 s each on 4 vCPUs (AMD EPYC).", "searches for lower electronic states, and single points in r²SCAN, PBEsol and RPBE, in our DFT code, 9 runs (99 to 100 atoms): 52 to 168 s each on one H100.", "r²SCAN relaxations in our DFT code, of a guest on the host's site, 4 runs (100 atoms): 322 to 543 s each on 8 vCPUs (AMD EPYC 9755, Intel Xeon).", "r²SCAN relaxations and elastic bands in our DFT code, for a hop into a vacancy (99 atoms): 36 s on one H200.", "r²SCAN relaxation of an element's crystal in our DFT code, 2 runs (1 to 2 atoms): 11 to 15 s each on 8 vCPUs (AMD EPYC).", "PBEsol relaxation of an element's crystal in our DFT code, 2 runs (1 to 2 atoms): 8 to 10 s each on 8 vCPUs (AMD EPYC).", "RPBE relaxation of an element's crystal in our DFT code, 2 runs (1 to 2 atoms): 9 to 11 s each on 8 vCPUs (AMD EPYC)."]}